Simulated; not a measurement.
{"formula": "TiPtAl", "space_group": "P6_3/mmc", "property": "phonon-limited electrical resistivity", "method": {"name": "An attempt at harmonic phonons and their coupling to the electrons by linear response in r²SCAN, without spin–orbit coupling, and then at the Boltzmann equation, whose result our own script scales to the converged plasma energy", "program": "dft", "known_error": "In our tests it gave 0.35 to 1.6 times the measured resistivities of 37 compounds, and typically 0.85 times."}, "notes": ["Spin–orbit coupling is left out, which may matter with Pt.", "The remaining notes are on the crystal's structure and ground state.", "A real form can lie above another if it is made at high pressure or temperature. DFT can also misrank two forms, as r²SCAN puts rutile above anatase, and hcp Co above bcc.", "r²SCAN can give a metal moments that are too large, or that the real one lacks, and can choose the wrong order."], "caution": "Some of these results are doubtful; see the notes after them.", "structure": {"cell": {"a": 4.397, "c": 5.488}, "sites": [["Ti", "2a", 0, 0, 0], ["Pt", "2c", "1/3", "2/3", 0.25], ["Al", "2d", "1/3", "2/3", 0.75]], "relaxed_in": "r²SCAN", "starting_structure": "a calculated one from the Materials Project"}, "values": {"resistivity_300K_microohm_cm": null}, "ground_state": {"method": "r²SCAN", "program": "dft", "energy_above_hull_meV_per_atom": 9, "magnetic_order": "antiferromagnetic"}, "notes_on_the_results": {"notes": ["No value is given. The ground state has moments, which a run in PBEsol didn't keep, and this calculation is of the crystal without them.", "The run's numbers follow all the same. They may be far off.", "The DFT code relaxed the crystal again in r²SCAN, where its volume is 0.5% smaller. Linear response gave its harmonic phonons and their coupling to the electrons, on a mesh that stands for a supercell 13 Å wide. The electrons' smearing of 0.4 eV, with which the phonons were calculated, can hide a weak charge-density wave. For the sums over the Fermi surface, the phonons and their coupling were interpolated onto a much denser mesh.", "By the Boltzmann equation, phonons give a perfect crystal 27.0 μΩ cm at 300 K, as the inverse of its mean conductivity. It is 46.9 in the plane of a and b, and 14.6 along c.", "Carriers, in r²SCAN: a plasma energy of 5.34 eV, 0.61 states per eV per atom at the Fermi level, and a root mean square speed of 0.52 × 10⁶ m/s. The plasma energy is a root mean square over directions. It is 3.75 in the plane of a and b, and 7.57 along c.", "Scattering: λ = 0.59, and λ_tr = 0.67 with each collision counted by how much it turns the current. Half of λ_tr comes from phonons under 15.9 meV. The lifetime, by Drude's formula, is 6.37 fs.", "In μΩ cm, the resistivity is 1207 λ_tr over the square of the plasma energy in eV, times 0.96 for how fully 300 K excites the phonons, and times 0.99 for the rest: the current favours the states that scatter least, and the bands change within kT of the Fermi level. With only the temperature and the phonons' excitation changed, as in Ziman's formula, it rises by 0.362% per K at 300 K, and falls to 4.39 μΩ cm at 77 K, where that formula errs high. Half of the resistivity at 77 K comes from phonons under 12.8 meV.", "The mean free path, weighted by the current, is 3.83 nm. A square wire 8 nm wide along c, the best of three directions at right angles, would have 17.1 μΩ cm, if its walls scatter every electron diffusely. Wires in other directions may differ: in our two tests on cubic metals, they gave up to 7% more in NiAl, and about twice as much in ReO₃.", "By Drude's formula, the resistivity is scaled from the plasma energy on the Fermi surface's mesh to the converged one. The mean free path isn't scaled, and its change with the mesh isn't given. With an eighth of the points on the mesh for the Fermi surface, the resistivity comes out 2% lower, and changes by up to 2% along single directions, and the wire's differs by 2%. The full mesh's density of states is within 3% of the converged one. The phonons' own mesh wasn't refined. The phonons were calculated directly at none of the wavevectors that would double the primitive cell, so an instability there could be missed.", "The remaining notes are on the crystal's structure and ground state.", "The crystal lies 9 meV per atom above another structure of this formula, one built by analogy with a form of HfPtAl, in space group P-62c.", "In its magnetic order, a distortion shifts atoms by up to 0.02 Å, which is averaged out in the structure that is given."]}, "run_times": {"this_property": ["r²SCAN single point, 2 runs (6 atoms): 4 s (135 k-points) and 11 s (1,089 k-points) on 4 vCPUs (AMD EPYC).", "r²SCAN relaxation, 2 runs (6 atoms): 10 s (567 k-points, 6 steps) and 10 s (1,089 k-points, 5 steps) on 4 vCPUs (AMD EPYC).", "r²SCAN DFPT electron–phonon coupling with its ground state, Boltzmann resistivity and Eliashberg equations (6 atoms, 9×9×9 k-mesh, 3×3×3 q-mesh, 20×20×20 fine k- and q-mesh): 11 min on 60 vCPUs (Intel Xeon).", "Together these used 11 vCPU-hours."]}}